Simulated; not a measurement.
{"formula": "HfTa3Si2", "space_group": "Fmm2", "property": "relaxed structure and formation energy", "method": {"name": "r²SCAN", "program": "our DFT code", "known_error": "On alloys and other crystals with few anions or none in our tests, it missed measured formation enthalpies by 0.05 eV per atom and volumes by 1.5% on average. Its competing phases and elements may have used any of our builds. Put on one zero, their energies agreed within 0.13 meV per atom in nine of ten, but about one magnetic run in fifty ended in another state."}, "notes": ["A learned potential took the relaxation's first steps, and DFT finished it. No distortion of lower symmetry was looked for, except any that an order of spins or orbitals brings, so the crystal may be unstable against one.", "The values with spin–orbit coupling rest on a further run, with no atom moved. All the others leave it out. In our tests on six compounds, our DFT code and VASP differed by 0.01 eV per atom on average in the coupling's effect on the formation energy.", "The hull is built from a list of measured and predicted phases of these elements, in the same method. Most of those were relaxed by a learned potential and then loosely by DFT, which in a few left the potential's cell as it was.", "In our tests the cohesive energies of 22 transition metals missed by 0.4 eV per atom on average, and a compound carries its elements' errors in proportion.", "The states at the Fermi level are averaged over about 0.1 eV.", "A label such as Ta1 counts that element's sites, in the structure's order.", "The formation energy is relative to hcp Hf, bcc Ta and diamond Si.", "Our list of phases has no other structure of this formula, so none was compared."], "structure": {"cell": {"a": 5.089, "b": 8.89, "c": 8.769}, "sites": [["Hf", "4a", 0, 0, 0], ["Ta", "4a", 0, 0, 0.325], ["Ta", "8c", 0, 0.1612, 0.6582], ["Si", "8b", 0.25, 0.25, 0.4075]], "relaxed_in": "r²SCAN", "before_relaxation": {"source": "a calculated one from the Open Quantum Materials Database", "space_group": "Fmm2", "cell": {"a": 5.117, "b": 8.929, "c": 8.8}, "sites": [["Hf", "4a", 0, 0, 0], ["Ta", "4a", 0, 0, 0.3251], ["Ta", "8c", 0, 0.1607, 0.658], ["Si", "8b", 0.25, 0.25, 0.4073]]}}, "values": {"formation_energy_eV_per_atom": -0.644, "energy_above_hull_meV_per_atom": 34, "cohesive_energy_eV_per_atom": 7.24, "band_gap_eV": 0.0, "states_at_fermi_level_per_eV_per_atom": 0.54, "unenhanced_sommerfeld_coefficient_mJ_per_K2_per_mol_of_atoms": 1.27, "density_g_per_cm3": 13.02, "volume_Å3_per_atom": 16.53, "magnetic_order": "none", "formation_energy_with_spin_orbit_eV_per_atom": -0.658, "band_gap_with_spin_orbit_eV": 0.0, "states_at_fermi_level_with_spin_orbit_per_eV_per_atom": 0.56, "dimensions_of_bonding": 3, "is_polar": true, "nearest_neighbours_Å": {"Si–Si": 2.54, "Ta–Si": 2.65, "Hf–Si": 2.69}, "neighbours": {"Hf": "4 Si at 2.69 Å and 11 Ta at 2.85 to 3.32 Å", "Ta1": "4 Si at 2.66 Å, 3 Hf (1 at 2.85 and 2 at 2.97 Å) and 8 Ta (2 at 3.25, 4 at 3.27 and 2 at 3.35 Å)", "Ta2": "4 Si (2 at 2.65 and 2 at 2.66 Å), 7 Ta at 2.87 to 3.35 Å and 4 Hf (2 at 3.23 and 2 at 3.32 Å)", "Si": "2 Si at 2.54 Å, 6 Ta (2 at 2.65 and 4 at 2.66 Å) and 2 Hf at 2.69 Å"}, "lowest_mixture_of_other_formulas": [{"formula": "Ta2Si", "space_group": "I4/mcm", "share_of_atoms": 0.5, "formation_energy_eV_per_atom": -0.611, "structure_is_from": "the Materials Project"}, {"formula": "HfTaSi", "space_group": "Pnma", "share_of_atoms": 0.5, "formation_energy_eV_per_atom": -0.745, "structure_is_from": "OQMD"}], "energy_above_that_mixture_meV_per_atom": 34}, "notes_on_the_results": {"notes": ["The relaxed crystal is itself among the listed phases, one from OQMD.", "No lower state came from starting with parallel spins."]}, "run_times": {"relaxation_and_ground_state": ["The learned potential PET-MAD, first guess at the structure, which DFT may not use (6 atoms): 9 s on 4 vCPUs (Intel Xeon).", "Our DFT code, r²SCAN single point, 5 runs (6 atoms): from 9 s (7×7×7 k-mesh, light settings) to 38 s (864 k-points) on 4 vCPUs (Intel Xeon), summing to 1.7 min.", "Our DFT code, r²SCAN relaxation, 2 runs (6 atoms): 12 s (360 k-points, 5 steps) and 30 s (864 k-points, 4 steps) on 4 vCPUs.", "Our DFT code, r²SCAN single point with band energies (6 atoms, 8×8×8 k-mesh, bands at 367 k-points): 20 s on 4 vCPUs (AMD EPYC 9R45).", "Our DFT code, r²SCAN single point with density of states (6 atoms, 6×6×6 k-mesh, 12×12×12 k-mesh for the density of states): 24 s on 4 vCPUs (Intel Xeon 6975P-C).", "Our DFT code, r²SCAN+SOC single point with density of states (6 atoms, 6×6×6 k-mesh, 12×12×12 k-mesh for the density of states): 35 s on 16 vCPUs (AMD EPYC).", "Together these used 22 vCPU-minutes."]}}